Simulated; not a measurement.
{"material": "Ba₀.₅Sr₀.₅ZrO₃/Ba₀.₅Sr₀.₅HfO₃ on Ba₀.₅Sr₀.₅ZrO₃(001)", "family": "junctions of perovskite oxides", "design": {"substrate": "Ba0.5Sr0.5ZrO3", "face": "001", "first": "Ba0.5Sr0.5ZrO3", "second": "Ba0.5Sr0.5HfO3"}, "junction": "Ba₀.₅Sr₀.₅ZrO₃/Ba₀.₅Sr₀.₅HfO₃ on Ba₀.₅Sr₀.₅ZrO₃(001)", "structure": "perovskite", "substrate": "Ba₀.₅Sr₀.₅ZrO₃", "face": "(001)", "method": {"program": "dft", "version": "0.2.0 for most permittivities and relaxations of superlattices", "settings": "PAW at 520 eV. Each layer is relaxed in r²SCAN as a strained bulk crystal. Its band edges are those of a dielectric-dependent hybrid, which is PBE0 with its share of exact exchange set once to the inverse of the layer's electronic permittivity in r²SCAN. r²SCAN adds the shifts from a finer k-mesh and from spin–orbit coupling. The potentials at the atoms of an r²SCAN superlattice line up the two layers, whose middles are held while the interfaces relax, and the barriers are the mean of its two interfaces'."}, "check_against_measurements": {"summary": "The barrier for holes was compared with five measured junctions (Schafranek et al., 2011; Treske et al., 2015; Baniecki et al., 2017; Kim et al., 2019; Hoffmann et al., 2026), which are too few for a verdict. Two of the five are photoemission values that their authors think 0.3 and 0.4 eV too small, and two more junctions were left out since laboratories disagree. Its mean error was 0.58 eV in a value, more than the measured values' mean size of 0.34 eV, and 0.43 eV in a change between two junctions, which beats predicting no change (0.73 eV) only through one of the five. Two barriers calculated as 1.1 eV were measured as 0.16 and 0.30 eV, and one calculated as −0.54 eV as 0.15 eV. HSE06, which hadn't been chosen beforehand, did better on the same five, with 0.37 eV in a value and 0.16 eV in a change. The barrier for electrons did worse than predicting no change, with a mean error of 1.2 eV on six junctions, whose values were derived from valence offsets and gaps, or from tunnelling fits that their authors call underestimates (Kim et al., 2017 and 2019; Cho et al., 2021). Alloys and the gaps are unchecked.", "properties": {"barrier for holes": {"bar": "missed, with too few cases, an error in a change of 0.43 eV, against a bar of 0.35 and 0.73 for predicting no change, and an error in a value of 0.58 eV, against a bar of 0.17", "least_change_taken_as_resolved": "0.75 eV"}}, "failed": {"barrier for electrons": "an error in a change of 0.83 eV, against a bar of 0.13 and 0.27 for predicting no change"}}, "warnings": "An alloy is one small ordered cell, the interfaces are undoped, and the atoms don't vibrate. Whether a layer could be grown, or would relax its strain, separate or take another structure, is untested. Each bulk layer keeps a centre of inversion, so a ferroelectric is calculated unpolarised. The superlattice's free planes can polarise. In five junctions with a titanate, barring their moves in the plane changed the r²SCAN line-up by up to 0.05 eV. Relaxed in the DFT code's r²SCAN, eleven alloys' lattice constants lay from 0.1% below to 0.8% above the interpolated ones, so an alloy's strains can be out by that much. Two B cations in equal amounts are in rock-salt order, whose gap may be far from a random alloy's. The layers share an AO plane at one interface and a BO₂ plane at the other, and the barriers are the mean of the two. Those planes leave no charge even where the cations' valences differ, so any electron gas is left out.", "definitions": "The barrier for electrons is the second layer's conduction edge less the first's, and that for holes is the first's valence edge less the second's. Of the four methods, the last is the result, and the only one that the check against measurements speaks of. The substrate only sets the lattice in the plane. Strain is positive under tension, against a lattice that in an alloy is interpolated linearly between calculated ones.", "barriers_from_the_first_layer_into_the_second_eV": {"r²SCAN": {"electrons": 0.473, "holes": -0.017}, "HSE06": {"electrons": 0.507, "holes": -0.025}, "dielectric-dependent hybrid": {"electrons": 0.533, "holes": 0.021}, "that hybrid with spin–orbit coupling": {"electrons": 0.458, "holes": 0.024}}, "calculated_alignment": "between straddling and staggered, as one barrier is under 0.1 eV", "layers": [{"material": "Ba₀.₅Sr₀.₅ZrO₃", "is_an_ordered_model_of_an_alloy": true, "strains_along_the_cell_vectors_in_the_plane_percent": [0.0, 0.0], "principal_strains_in_the_plane_percent": [0.0, 0.0], "strain_along_the_growth_percent": 0.06, "mean_bonds_A": {"Zr–O": 2.102}, "mean_B_O_B_angles_degrees": {"in the plane": 164.9, "across the plane": 162.2}, "electronic_permittivity_r2scan": 4.37, "share_of_exact_exchange": 0.229, "orbitals_of_the_edges_r2scan": {"valence": {"O 2p": 0.995}, "conduction": {"O 2p": 0.019, "Zr 4d": 0.981}}, "gap_eV": {"r²SCAN": 3.962, "HSE06": 4.942, "dielectric-dependent hybrid": 5.503, "that hybrid with spin–orbit coupling": 5.496}, "structure_before_relaxing_A": {"symbols": ["O", "O", "O", "O", "O", "O", "O", "O", "O", "O", "O", "O", "Zr", "Zr", "Zr", "Zr", "Ba", "Sr", "Ba", "Sr"], "cell": [[5.88, 0.0, 0.0], [0.0, 5.88, 0.0], [0.0, 0.0, 8.315]], "positions": [[1.323, 1.617, -0.207889], [4.263, 1.323, 0.207889], [1.617, 4.557, -0.207889], [4.557, 4.263, 0.207889], [0.29398, 0.0, 2.07875], [2.64602, 2.94, 2.07875], [1.323, 1.617, 4.365389], [4.263, 1.323, 3.949611], [1.617, 4.557, 4.365389], [4.557, 4.263, 3.949611], [-0.29398, 0.0, 6.23625], [3.23398, 2.94, 6.23625], [0.0, 0.0, 0.0], [2.94, 2.94, 0.0], [0.0, 0.0, 4.1575], [2.94, 2.94, 4.1575], [2.94, 0.0, 2.07875], [0.0, 2.94, 2.07875], [2.94, 0.0, 6.23625], [0.0, 2.94, 6.23625]]}, "structure_after_relaxing_A": {"symbols": ["O", "O", "O", "O", "O", "O", "O", "O", "O", "O", "O", "O", "Zr", "Zr", "Zr", "Zr", "Ba", "Sr", "Ba", "Sr"], "cell": [[5.88, 0.0, 0.0], [0.0, 5.88, 0.0], [0.0, 0.0, 8.320197]], "positions": [[1.317012, 1.623111, 8.009708], [4.28712, 1.347071, 0.016432], [1.59288, 4.532929, 8.303765], [4.562988, 4.256889, 0.31049], [0.19036, 0.260684, 2.080049], [2.66041, 2.770754, 2.080049], [1.317012, 1.623111, 4.470588], [4.28712, 1.347071, 4.143666], [1.59288, 4.532929, 4.176531], [4.562988, 4.256889, 3.849609], [5.68964, -0.260684, 6.240148], [3.21959, 3.109246, 6.240148], [-0.0, 0.0, 0.0], [2.94, 2.94, 0.0], [-0.0, 0.0, 4.160099], [2.94, 2.94, 4.160099], [2.973839, -0.037858, 2.080049], [0.04329, 2.884659, 2.080049], [2.906161, 0.037858, 6.240148], [-0.04329, 2.995341, 6.240148]]}}, {"material": "Ba₀.₅Sr₀.₅HfO₃", "is_an_ordered_model_of_an_alloy": true, "strains_along_the_cell_vectors_in_the_plane_percent": [0.62, 0.62], "principal_strains_in_the_plane_percent": [0.62, 0.62], "strain_along_the_growth_percent": -0.31, "mean_bonds_A": {"Hf–O": 2.088}, "mean_B_O_B_angles_degrees": {"in the plane": 168.9, "across the plane": 163.8}, "electronic_permittivity_r2scan": 4.21, "share_of_exact_exchange": 0.237, "orbitals_of_the_edges_r2scan": {"valence": {"O 2p": 0.998}, "conduction": {"O 2p": 0.015, "Hf 5d": 0.985}}, "gap_eV": {"r²SCAN": 4.418, "HSE06": 5.423, "dielectric-dependent hybrid": 6.058, "that hybrid with spin–orbit coupling": 5.979}, "structure_before_relaxing_A": {"symbols": ["O", "O", "O", "O", "O", "O", "O", "O", "O", "O", "O", "O", "Hf", "Hf", "Hf", "Hf", "Ba", "Sr", "Ba", "Sr"], "cell": [[5.88, 0.0, 0.0], [0.0, 5.88, 0.0], [0.0, 0.0, 8.233605]], "positions": [[1.323, 1.617, -0.205857], [4.263, 1.323, 0.205857], [1.617, 4.557, -0.205857], [4.557, 4.263, 0.205857], [0.293976, 0.0, 2.058401], [2.646024, 2.94, 2.058401], [1.323, 1.617, 4.322659], [4.263, 1.323, 3.910946], [1.617, 4.557, 4.322659], [4.557, 4.263, 3.910946], [-0.293976, 0.0, 6.175204], [3.233976, 2.94, 6.175204], [0.0, 0.0, 0.0], [2.94, 2.94, 0.0], [0.0, 0.0, 4.116803], [2.94, 2.94, 4.116803], [2.94, 0.0, 2.058401], [0.0, 2.94, 2.058401], [2.94, 0.0, 6.175204], [0.0, 2.94, 6.175204]]}, "structure_after_relaxing_A": {"symbols": ["O", "O", "O", "O", "O", "O", "O", "O", "O", "O", "O", "O", "Hf", "Hf", "Hf", "Hf", "Ba", "Sr", "Ba", "Sr"], "cell": [[5.88, 0.0, 0.0], [0.0, 5.88, 0.0], [0.0, 0.0, 8.238357]], "positions": [[1.37016, 1.569922, 7.96251], [4.3445, 1.404502, 0.0131], [1.5355, 4.475498, 8.225258], [4.50984, 4.310078, 0.275847], [0.175795, 0.232344, 2.059589], [2.691234, 2.780812, 2.059589], [1.37016, 1.569922, 4.395026], [4.3445, 1.404502, 4.106079], [1.5355, 4.475498, 4.132278], [4.50984, 4.310078, 3.843331], [5.704205, -0.232344, 6.178768], [3.188766, 3.099188, 6.178768], [0.0, -0.0, -0.0], [2.94, 2.94, -0.0], [0.0, -0.0, 4.119179], [2.94, 2.94, 4.119179], [2.960732, -0.02225, 2.059589], [0.033524, 2.899, 2.059589], [2.919268, 0.02225, 6.178768], [-0.033524, 2.981, 6.178768]]}}], "superlattice": {"thicknesses_A": {"Ba₀.₅Sr₀.₅HfO₃": 22.7, "Ba₀.₅Sr₀.₅ZrO₃": 27.0}, "atoms_held": [1, 3, 6, 8, 11, 14, 17, 20, 23, 26, 29, 31, 34, 36, 39, 42, 45, 48, 51, 53, 56, 59, 63, 66, 70, 73, 76, 79, 82, 85, 89, 92, 95, 98, 102, 105, 108, 111, 115, 118], "structure_before_relaxing_A": {"symbols": ["O", "O", "O", "O", "O", "O", "O", "O", "O", "O", "O", "O", "O", "O", "O", "O", "O", "O", "O", "O", "O", "O", "O", "O", "O", "O", "O", "O", "O", "O", "O", "O", "O", "Hf", "Hf", "Hf", "Hf", "Hf", "Hf", "Hf", "Hf", "Hf", "Hf", "Hf", "Ba", "Ba", "Ba", "Sr", "Sr", "Sr", "Ba", "Ba", "Sr", "Sr", "Sr", "O", "O", "O", "O", "O", "O", "O", "O", "O", "O", "O", "O", "O", "O", "O", "O", "O", "O", "O", "O", "O", "O", "O", "O", "O", "O", "O", "O", "O", "O", "O", "O", "O", "O", "O", "O", "O", "O", "O", "Zr", "Zr", "Zr", "Zr", "Zr", "Zr", "Zr", "Zr", "Zr", "Zr", "Zr", "Zr", "Zr", "Ba", "Ba", "Ba", "Sr", "Sr", "Sr", "Ba", "Ba", "Ba", "Ba", "Sr", "Sr", "Sr"], "cell": [[5.88, 0.0, 0.0], [0.0, 5.88, 0.0], [0.0, 0.0, 49.696122]], "positions": [[1.37016, 1.569922, 49.420275], [1.37016, 1.569922, 7.96251], [1.37016, 1.569922, 16.200867], [4.3445, 1.404502, 8.251457], [4.3445, 1.404502, 16.489814], [1.5355, 4.475498, 49.683023], [1.5355, 4.475498, 8.225258], [1.5355, 4.475498, 16.463615], [4.50984, 4.310078, 8.514204], [4.50984, 4.310078, 16.752561], [0.175795, 0.232344, 2.059589], [0.175795, 0.232344, 10.297946], [0.175795, 0.232344, 18.536303], [2.691234, 2.780812, 2.059589], [2.691234, 2.780812, 10.297946], [2.691234, 2.780812, 18.536303], [1.37016, 1.569922, 4.395026], [1.37016, 1.569922, 12.633383], [1.37016, 1.569922, 20.87174], [4.3445, 1.404502, 4.106079], [4.3445, 1.404502, 12.344436], [4.3445, 1.404502, 20.582793], [1.5355, 4.475498, 4.132278], [1.5355, 4.475498, 12.370635], [1.5355, 4.475498, 20.608992], [4.50984, 4.310078, 3.843331], [4.50984, 4.310078, 12.081688], [4.50984, 4.310078, 20.320045], [5.704205, 5.647656, 6.178768], [5.704205, 5.647656, 14.417125], [3.188766, 3.099188, 6.178768], [3.188766, 3.099188, 14.417125], [3.188766, 3.099188, 22.655482], [0.0, 0.0, -0.0], [0.0, 0.0, 8.238357], [0.0, 0.0, 16.476714], [2.94, 2.94, 8.238357], [2.94, 2.94, 16.476714], [0.0, 0.0, 4.119179], [0.0, 0.0, 12.357536], [0.0, 0.0, 20.595893], [2.94, 2.94, 4.119179], [2.94, 2.94, 12.357536], [2.94, 2.94, 20.595893], [2.960732, 5.85775, 2.059589], [2.960732, 5.85775, 10.297946], [2.960732, 5.85775, 18.536303], [0.033524, 2.899, 2.059589], [0.033524, 2.899, 10.297946], [0.033524, 2.899, 18.536303], [2.919268, 0.02225, 6.178768], [2.919268, 0.02225, 14.417125], [5.846476, 2.981, 6.178768], [5.846476, 2.981, 14.417125], [5.846476, 2.981, 22.655482], [1.317012, 1.623111, 24.425042], [1.317012, 1.623111, 32.745239], [1.317012, 1.623111, 41.065436], [4.28712, 1.347071, 24.751963], [4.28712, 1.347071, 33.07216], [4.28712, 1.347071, 41.392357], [4.28712, 1.347071, 0.016432], [1.59288, 4.532929, 24.719099], [1.59288, 4.532929, 33.039296], [1.59288, 4.532929, 41.359493], [4.562988, 4.256889, 25.046021], [4.562988, 4.256889, 33.366218], [4.562988, 4.256889, 41.686415], [4.562988, 4.256889, 0.31049], [0.19036, 0.260684, 26.81558], [0.19036, 0.260684, 35.135777], [0.19036, 0.260684, 43.455974], [2.66041, 2.770754, 26.81558], [2.66041, 2.770754, 35.135777], [2.66041, 2.770754, 43.455974], [1.317012, 1.623111, 29.206119], [1.317012, 1.623111, 37.526316], [1.317012, 1.623111, 45.846513], [4.28712, 1.347071, 28.879197], [4.28712, 1.347071, 37.199394], [4.28712, 1.347071, 45.519591], [1.59288, 4.532929, 28.912062], [1.59288, 4.532929, 37.232259], [1.59288, 4.532929, 45.552456], [4.562988, 4.256889, 28.58514], [4.562988, 4.256889, 36.905337], [4.562988, 4.256889, 45.225534], [5.68964, 5.619316, 22.655482], [5.68964, 5.619316, 30.975679], [5.68964, 5.619316, 39.295876], [5.68964, 5.619316, 47.616073], [3.21959, 3.109246, 30.975679], [3.21959, 3.109246, 39.295876], [3.21959, 3.109246, 47.616073], [0.0, 0.0, 24.735531], [0.0, 0.0, 33.055728], [0.0, 0.0, 41.375925], [2.94, 2.94, 24.735531], [2.94, 2.94, 33.055728], [2.94, 2.94, 41.375925], [2.94, 2.94, -0.0], [0.0, 0.0, 28.89563], [0.0, 0.0, 37.215827], [0.0, 0.0, 45.536024], [2.94, 2.94, 28.89563], [2.94, 2.94, 37.215827], [2.94, 2.94, 45.536024], [2.973839, 5.842142, 26.81558], [2.973839, 5.842142, 35.135777], [2.973839, 5.842142, 43.455974], [0.04329, 2.884659, 26.81558], [0.04329, 2.884659, 35.135777], [0.04329, 2.884659, 43.455974], [2.906161, 0.037858, 22.655482], [2.906161, 0.037858, 30.975679], [2.906161, 0.037858, 39.295876], [2.906161, 0.037858, 47.616073], [5.83671, 2.995341, 30.975679], [5.83671, 2.995341, 39.295876], [5.83671, 2.995341, 47.616073]]}, "structure_after_relaxing_A": {"symbols": ["O", "O", "O", "O", "O", "O", "O", "O", "O", "O", "O", "O", "O", "O", "O", "O", "O", "O", "O", "O", "O", "O", "O", "O", "O", "O", "O", "O", "O", "O", "O", "O", "O", "Hf", "Hf", "Hf", "Hf", "Hf", "Hf", "Hf", "Hf", "Hf", "Hf", "Hf", "Ba", "Ba", "Ba", "Sr", "Sr", "Sr", "Ba", "Ba", "Sr", "Sr", "Sr", "O", "O", "O", "O", "O", "O", "O", "O", "O", "O", "O", "O", "O", "O", "O", "O", "O", "O", "O", "O", "O", "O", "O", "O", "O", "O", "O", "O", "O", "O", "O", "O", "O", "O", "O", "O", "O", "O", "O", "Zr", "Zr", "Zr", "Zr", "Zr", "Zr", "Zr", "Zr", "Zr", "Zr", "Zr", "Zr", "Zr", "Ba", "Ba", "Ba", "Sr", "Sr", "Sr", "Ba", "Ba", "Ba", "Ba", "Sr", "Sr", "Sr"], "cell": [[5.88, 0.0, 0.0], [0.0, 5.88, 0.0], [0.0, 0.0, 49.696122]], "positions": [[1.335053, 1.588654, 49.393591], [1.37016, 1.569922, 7.96251], [1.367669, 1.572386, 16.200209], [4.3445, 1.404502, 8.251457], [4.342281, 1.403429, 16.490365], [1.555379, 4.506357, 49.66599], [1.5355, 4.475498, 8.225258], [1.536415, 4.477572, 16.464557], [4.50984, 4.310078, 8.514204], [4.510497, 4.309475, 16.75243], [0.178878, 0.234149, 2.052601], [0.175795, 0.232344, 10.297946], [0.177039, 0.233048, 18.536716], [2.67954, 2.775158, 2.063354], [2.691234, 2.780812, 10.297946], [2.690452, 2.779591, 18.53653], [1.378674, 1.56159, 4.398898], [1.37016, 1.569922, 12.633383], [1.383002, 1.556813, 20.873797], [4.354493, 1.415373, 4.101913], [4.3445, 1.404502, 12.344436], [4.358078, 1.418549, 20.584095], [1.524682, 4.465973, 4.130859], [1.5355, 4.475498, 12.370635], [1.520421, 4.460906, 20.610098], [4.499753, 4.320644, 3.842216], [4.50984, 4.310078, 12.081688], [4.497792, 4.321841, 20.311702], [5.703647, 5.649223, 6.176964], [5.704205, 5.647656, 14.417125], [3.189464, 3.100343, 6.179084], [3.188766, 3.099188, 14.417125], [3.202416, 3.105423, 22.65578], [-0.002532, 0.003734, -0.011235], [0.0, 0.0, 8.238357], [-0.000621, 0.000653, 16.477067], [2.94, 2.94, 8.238357], [2.93951, 2.94071, 16.477147], [0.000757, 0.002163, 4.115941], [0.0, 0.0, 12.357536], [-0.001544, 0.000212, 20.596224], [2.939612, 2.940754, 4.120691], [2.94, 2.94, 12.357536], [2.941084, 2.942411, 20.59639], [2.963605, 5.858774, 2.055502], [2.960732, 5.85775, 10.297946], [2.958409, 5.860713, 18.53858], [0.038239, 2.904989, 2.069709], [0.033524, 2.899, 10.297946], [0.033371, 2.900437, 18.535993], [2.920587, 0.021449, 6.176527], [2.919268, 0.02225, 14.417125], [5.84688, 2.980542, 6.178608], [5.846476, 2.981, 14.417125], [5.841843, 2.988988, 22.637105], [1.306383, 1.633724, 24.428815], [1.317012, 1.623111, 32.745239], [1.319168, 1.621613, 41.065028], [4.275878, 1.335277, 24.749174], [4.28712, 1.347071, 33.07216], [4.289277, 1.349628, 41.39169], [4.31777, 1.366937, 0.001771], [1.604007, 4.543445, 24.724324], [1.59288, 4.532929, 33.039296], [1.591132, 4.53173, 41.358106], [4.572103, 4.248004, 25.035119], [4.562988, 4.256889, 33.366218], [4.561635, 4.259207, 41.686686], [4.542523, 4.287345, 0.284966], [0.187376, 0.261227, 26.815632], [0.19036, 0.260684, 35.135777], [0.190178, 0.261056, 43.457018], [2.664724, 2.770209, 26.815997], [2.66041, 2.770754, 35.135777], [2.659878, 2.772928, 43.454163], [1.32048, 1.620281, 29.204778], [1.317012, 1.623111, 37.526316], [1.31044, 1.629831, 45.84611], [4.290226, 1.348258, 28.882941], [4.28712, 1.347071, 37.199394], [4.279875, 1.342157, 45.516652], [1.591862, 4.530062, 28.911038], [1.59288, 4.532929, 37.232259], [1.595813, 4.53861, 45.551375], [4.562982, 4.257682, 28.584418], [4.562988, 4.256889, 36.905337], [4.565311, 4.25571, 45.230692], [5.697764, 5.633453, 22.65569], [5.690879, 5.618442, 30.975753], [5.68964, 5.619316, 39.295876], [5.691405, 5.627437, 47.620281], [3.219386, 3.110194, 30.975885], [3.21959, 3.109246, 39.295876], [3.2141, 3.104039, 47.609449], [0.002492, 0.000704, 24.736025], [0.0, 0.0, 33.055728], [0.000378, 0.000765, 41.376276], [2.940456, 2.938435, 24.735935], [2.94, 2.94, 33.055728], [2.940228, 2.940716, 41.374914], [2.939824, 2.944503, -0.011735], [0.001029, -0.000527, 28.896277], [0.0, 0.0, 37.215827], [-0.000443, 0.002409, 45.538762], [2.941586, 2.939518, 28.896291], [2.94, 2.94, 37.215827], [2.938648, 2.940613, 45.532863], [2.976377, 5.841451, 26.81843], [2.973839, 5.842142, 35.135777], [2.974247, 5.842881, 43.453555], [0.04701, 2.884301, 26.813983], [0.04329, 2.884659, 35.135777], [0.043514, 2.886282, 43.457724], [2.914483, 0.029051, 22.657856], [2.90656, 0.037328, 30.976572], [2.906161, 0.037858, 39.295876], [2.908823, 0.037266, 47.61274], [5.837274, 2.994241, 30.974801], [5.83671, 2.995341, 39.295876], [5.838564, 2.99764, 47.627597]]}}, "run_times": ["r²SCAN relaxation of a strained layer in the DFT code, 4 runs (20 atoms): 50 to 83 s each on 16 vCPUs (AMD EPYC, Intel Xeon).", "r²SCAN bands and permittivity of a strained layer in the DFT code, 2 runs (20 atoms): 72 to 161 s each on 16 vCPUs (AMD EPYC, Intel Xeon).", "r²SCAN, HSE06, dielectric-dependent hybrid and spin–orbit levels of a strained layer in the DFT code, 2 runs (20 atoms): 147 to 225 s each on 16 vCPUs (AMD EPYC).", "r²SCAN relaxation of the superlattice (120 atoms): 335 s on 16 vCPUs (Intel Xeon)."]}